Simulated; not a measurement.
{"formula": "Mg2IrAl3", "space_group": "P6_3/mmc", "property": "Mössbauer parameters", "of": {"nucleus": "193Ir"}, "method": {"name": "r²SCAN", "program": "dft", "known_error": "These runs use's own PAW data, which differ from the ground state's."}, "notes": ["Spin–orbit coupling is left out, which can move the gradients at and beside Ir. In our tests it moved some heavy elements' by next to nothing, and Bi's in Bi₂Se₃ by over half.", "The line was fitted to shifts from −2.26 to +0.26 mm/s, so one outside that range may be further off."], "structure": {"cell": {"a": 5.222, "c": 8.443}, "sites": [["Mg", "4f", "1/3", "2/3", 0.056], ["Ir", "2a", 0, 0, 0], ["Al", "6h", 0.8353, 0.6706, 0.25]], "relaxed_in": "r²SCAN", "starting_structure": "a calculated one from the Alexandria database"}, "values": {"sites": {"Ir": {"isomer_shift_mm_per_s": 0.27, "quadrupole_splitting_mm_per_s": -2.96, "Vzz_1e21_V_per_m2": -19.2, "asymmetry": 0, "Vzz_axis": "along c"}}}, "ground_state": {"method": "r²SCAN", "program": "dft", "energy_above_hull_meV_per_atom": 12, "magnetic_order": "none"}, "notes_on_the_results": {"notes": ["The parameters are for atoms at rest. Velocities are for the γ ray of 73 keV. The splitting has the sign of eQVzz, for the ground level's tabulated quadrupole moment Q of +751 mb (Stone, IAEA, INDC(NDS)-0833, 2021).", "By Löwdin's projections in the DFT code, Ir's d orbitals hold 8.37 electrons, and dxy + dx²−y² − (dxz + dyz)/2 − dz² is +0.15, with z along the axis of Vzz. These counts move charge from anions to cations, so they compare only between sites with like neighbours, and to about 0.03 electron. A positive imbalance makes Vzz more positive, but uneven p orbitals, which aren't counted, often outweigh it.", "The isomer shift is against Ir metal, from the density at the nucleus by a straight line that is fitted to the measured shifts of 7 sites. So few sites make the known error itself unsure, and five of them are complex ions, which we calculated in salts of our own choice."]}, "run_times": {"this_property": ["r²SCAN single point with electric field gradients (12 atoms, 1,152 k-points): 46 s on 4 vCPUs (Intel Xeon).", "r²SCAN single point with electric field gradients on a coarser k-mesh as a check (12 atoms, 600 k-points): 18 s on 4 vCPUs (Intel Xeon).", "r²SCAN single point (12 atoms, 600 k-points): 14 s on 4 vCPUs (AMD EPYC).", "Together these used 5.2 vCPU-minutes."]}}